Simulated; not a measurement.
{"formula": "La2SiO5", "space_group": "P2_1/c", "property": "Bader charges", "method": {"name": "r²SCAN, with Bader's analysis of the density", "program": "our DFT code", "known_error": "In our tests on over 100 crystals, our DFT code's and VASP's mean charges of an element differed by 0.01 e in the median, and by about 0.3 e at most, in perchlorates, where our DFT code's match a calculation with all the electrons."}, "notes": ["Sites are numbered by element in the order of the structure's list, and are given only where an element's atoms differ by 0.05 e or more.", "A Bader charge is not an oxidation state: in a salt it's usually smaller, and in an alloy it also counts how the atoms share the space.", "Our own script averages the atoms' charges, and gives any maximum of the density on a bond between two like atoms of a non-metal or metalloid to those atoms.", "The remaining notes are on the crystal's structure and ground state.", "The gap in r²SCAN is typically 20 to 30% too narrow, by our tests."], "caution": "The crystal's structure or ground state is in some doubt; see the notes after the results.", "structure": {"cell": {"a": 9.306, "b": 7.591, "c": 7.023, "beta": 108.85}, "sites": [["La", "4e", 0.0106, 0.125, 0.233], ["La", "4e", 0.3895, 0.1566, 0.0946], ["Si", "4e", 0.299, 0.5756, 0.0421], ["O", "4e", 0.112, 0.1269, 0.9531], ["O", "4e", 0.1207, 0.6314, 0.9945], ["O", "4e", 0.2916, 0.0724, 0.3674], ["O", "4e", 0.3656, 0.0371, 0.7514], ["O", "4e", 0.4087, 0.7414, 0.053]], "relaxed_in": "r²SCAN", "starting_structure": "a calculated one from the Materials Project"}, "values": {"mean_charges_e": {"La": 2.2, "Si": 3.3, "O": -1.54}, "charges_of_unlike_sites_e": {"La1": 2.17, "La2": 2.23, "O1": -1.38, "O2": -1.59, "O3": -1.57, "O4": -1.58, "O5": -1.6}, "mean_basin_volumes_Å3": {"La": 18.4, "Si": 2.9, "O": 15.5}}, "ground_state": {"method": "r²SCAN", "program": "our DFT code", "energy_above_hull_meV_per_atom": 0, "magnetic_order": "none"}, "notes_on_the_results": {"notes": ["The remaining notes are on the crystal's structure and ground state.", "Learned potentials relaxed some other structures of this formula and put them higher, and DFT didn't calculate them, so one may still be lower."]}, "run_times": {"this_property": ["Our DFT code, r²SCAN single point with Bader charges (32 atoms, 90 k-points): 19 s on 16 vCPUs (AMD EPYC)."]}}